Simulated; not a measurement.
{"formula": "MnRuIr3", "space_group": "C2/m", "property": "relaxed structure and formation energy", "method": {"name": "r²SCAN", "program": "dft", "known_error": "On magnetic metals in our tests, it missed measured formation enthalpies by 0.08 eV per atom and volumes by 2% on average. Its competing phases and elements may have used any of our builds. Put on one zero, their energies agreed within 0.13 meV per atom in nine of ten, but about one magnetic run in fifty ended in another state."}, "notes": ["A learned potential took the relaxation's first steps, and DFT finished it. No distortion of lower symmetry was looked for, except any that an order of spins or orbitals brings, so the crystal may be unstable against one.", "The values with spin–orbit coupling rest on a further run, with no atom moved and the spins started along c. All the others leave it out.", "The hull is built from a list of measured and predicted phases of these elements, in the same method. Most of those were relaxed by a learned potential and then loosely by DFT, which in a few left the potential's cell as it was.", "In our tests the cohesive energies of 22 transition metals missed by 0.4 eV per atom on average, and a compound carries its elements' errors in proportion.", "The states at the Fermi level are averaged over about 0.1 eV.", "A label such as Ir1 counts that element's sites, in the structure's order.", "The formation energy is relative to antiferromagnetic δ-Mn (lower in r²SCAN than its usual form), hcp Ru and fcc Ir.", "Our list of phases has no other structure of this formula, so none was compared.", "r²SCAN can give a metal moments that are too large, or that the real one lacks, and can choose the wrong order."], "structure": {"cell": {"a": 13.689, "b": 3.837, "c": 5.385, "beta": 100.59}, "sites": [["Mn", "4i", 0.1999, 0, 0.3493], ["Ru", "4i", 0.401, 0, 0.958], ["Ir", "4i", -0.0003, 0, 0.2454], ["Ir", "4i", 0.2, 0, 0.8501], ["Ir", "4i", 0.3983, 0, 0.4529]], "relaxed_in": "r²SCAN", "before_relaxation": {"source": "a calculated one from the Alexandria database", "space_group": "C2/m", "cell": {"a": 13.739, "b": 3.825, "c": 5.405, "beta": 100.62}, "sites": [["Mn", "4i", 0.1978, 0, 0.3416], ["Ru", "4i", 0.3983, 0, 0.9477], ["Ir", "4i", 0.0013, 0, 0.248], ["Ir", "4i", 0.2022, 0, 0.8447], ["Ir", "4i", 0.3949, 0, 0.4548]]}}, "values": {"formation_energy_eV_per_atom": -0.164, "energy_above_hull_meV_per_atom": 52, "cohesive_energy_eV_per_atom": 6.34, "band_gap_eV": 0.0, "states_at_fermi_level_per_eV_per_atom": 0.84, "unenhanced_sommerfeld_coefficient_mJ_per_K2_per_mol_of_atoms": 1.99, "density_g_per_cm3": 17.51, "volume_Å3_per_atom": 13.9, "magnetic_order": "antiferromagnetic", "kind_of_order_is_decided_in_this_method": true, "net_moment_μB_per_formula_unit": 0.0, "formation_energy_with_spin_orbit_eV_per_atom": -0.17, "band_gap_with_spin_orbit_eV": 0.0, "states_at_fermi_level_with_spin_orbit_per_eV_per_atom": 0.84, "dimensions_of_bonding": 3, "is_polar": false, "nearest_neighbours_Å": {"Ir–Ir": 2.64, "Mn–Ir": 2.67, "Ru–Ir": 2.67, "Ru–Ru": 2.67}, "neighbours": {"Mn": "8 Ir (3 at 2.67, 3 at 2.69 and 2 at 2.70 Å), 2 Mn at 2.72 Å and 2 Ru at 2.74 Å [cuboctahedron]", "Ru": "1 Ru at 2.67 Å, 9 Ir at 2.67 to 2.71 Å and 2 Mn at 2.74 Å [cuboctahedron]", "Ir1": "7 Ir at 2.64 to 2.74 Å, 4 Ru (2 at 2.67 and 2 at 2.70 Å) and 1 Mn at 2.70 Å [cuboctahedron]", "Ir2": "3 Ru (2 at 2.68 and 1 at 2.70 Å), 5 Ir (1 at 2.69 and 4 at 2.71 Å) and 4 Mn (3 at 2.69 and 1 at 2.70 Å) [cuboctahedron]", "Ir3": "3 Mn at 2.67 Å, 2 Ru at 2.67 and 2.71 Å and 7 Ir (2 at 2.71, 4 at 2.73 and 1 at 2.74 Å) [cuboctahedron]"}, "lowest_mixture_of_other_formulas": [{"formula": "RuIr", "space_group": "Pmma", "share_of_atoms": 0.4, "formation_energy_eV_per_atom": -0.052, "structure_is_from": "our own calculations"}, {"formula": "MnIr", "space_group": "P4/mmm", "share_of_atoms": 0.333, "formation_energy_eV_per_atom": -0.471, "structure_is_by_analogy": true}, {"formula": "MnIr7", "space_group": "Fm-3m", "share_of_atoms": 0.267, "formation_energy_eV_per_atom": -0.144, "structure_is_from": "Alexandria"}], "energy_above_that_mixture_meV_per_atom": 52}, "run_times": {"relaxation_and_ground_state": ["The learned potential PET-OMat, first guess at the structure, which DFT may not use (10 atoms): 11 s on 4 vCPUs (AMD EPYC).", "r²SCAN single point (10 atoms, 72 k-points, spin-polarised): 63 s on 4 vCPUs (Intel Xeon).", "r²SCAN single point (10 atoms, 240 k-points, spin-polarised, light settings): 41 s on 16 vCPUs (Intel Xeon).", "r²SCAN relaxation, 4 runs (spin-polarised): from 29 s (20 atoms, 140 k-points, 5 steps) to 1.7 min (20 atoms, 378 k-points, 4 steps) on 16 vCPUs (Intel Xeon), summing to 3.5 min.", "r²SCAN single point, 17 runs (spin-polarised): from 15 s (10 atoms, 270 k-points, light settings) to 1.9 min (20 atoms, 378 k-points) on 16 vCPUs (Intel Xeon), summing to 12 min.", "r²SCAN single point with band energies (20 atoms, 378 k-points, bands at 255 k-points, spin-polarised): 3.3 min on 16 vCPUs (Intel Xeon).", "r²SCAN single point with density of states (20 atoms, 72 k-points, 576-point k-mesh for the density of states, spin-polarised): 62 s on 16 vCPUs (Intel Xeon).", "r²SCAN+SOC single point with density of states (20 atoms, 72 k-points, 576-point k-mesh for the density of states): 4.4 min on 16 vCPUs (Intel Xeon).", "Together these used 6.8 vCPU-hours."]}}